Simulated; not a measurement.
{"material": "amorphous Si₀.₈In₀.₂O₁.₁₆N₀.₅ on GaN", "family": "amorphous insulators on GaN and silicon carbide", "design": {"channel": "GaN", "host": "Si", "guest": "In", "share": 0.2, "nitrogen": 0.3}, "what": "one periodic stack of amorphous Si₀.₈In₀.₂O₁.₁₆N₀.₅ and GaN(0001), with two interfaces", "formula": "Ga120In10H18N148O62Si40", "method": "Quenched from the melt with the learned potential PET-MAD, and partly relaxed in r²SCAN with the channel's inner planes held. The barriers use this stack's line-up, HSE06 edges for the channel, and dielectric-dependent PBE0 edges for the vibrating glass. The channel is two mirrored halves, whose backs are capped with hydrogen and face each other across a gap.", "check_against_measurements": {"summary": "Barriers for holes were compared with 18 photoemission values from three groups, mostly of simple oxides on GaN. A change of insulator within one group's values was 0.63 eV off, against 1.03 eV for predicting no change, but among the metal oxides alone it was hardly better than predicting no change. Barriers for electrons failed the same check (1.6 eV off, no better than no change), and oxynitrides, the interface's own dipole and the other properties are unchecked.", "properties": {"barrier for holes": {"bar": "missed, with an error in a change of 0.63 eV, where 0.5 was allowed and predicting no change gives 1.03", "least_change_taken_as_resolved": "0.65 eV"}}, "failed": {"barrier for electrons": "an error in a change of 1.63 eV, against a bar of 0.50 and 1.60 for predicting no change"}}, "known_limit": "Against 12 measured cases on GaN and SiC, ten of this method's conduction edges were within about 0.8 eV, as often high as low. MgO's was about 3 eV too low, and that of an oxide of Al and Ti 1.5 eV too high. So a change in the barrier for electrons between insulators was no better than predicting none.", "caveats": ["By our own rule, a cell is partly crystallised if its cations' strongest Bragg peak is over half a perfect crystal's. Glassy ones have 0.15 to 0.4 of it, and some lie between.", "The hybrid's gaps of these glasses can miss those of real films by about 2 eV either way. Silica's is 9.9 eV against a measured 8.9 (Afanas'ev and Stesmans, 2000), and MgO's barriers on GaN are 2.3 eV for holes and 0.1 for electrons, against a measured 1.2 and 2.8 (Supardan and colleagues, 2019)."], "against_photoemission": "This very pair wasn't compared. In the check's SiO₂ on GaN, the barrier for holes is within 0.1 eV of the median of 2 series of measurements (whose values span 1.2 eV). Nitrogen moves the valence edge, and this design may miss by another amount.", "quench_ps": 13.8, "partly_crystallised": false, "strongest_bragg_peak_of_the_cations": 0.172, "barriers_ev": {"electrons": 2.385, "holes": -0.277}, "r2scan_gap_at_one_k_point_ev": 0.62, "largest_force_left_ev_angstrom": 0.128, "structure_from_learned_potential": {"lattice_angstrom": [[9.567, 5.524, 0.0], [-9.567, 5.524, 0.0], [0.0, 0.0, 47.308]], "sites_fractional": [["Ga", 0.0011, 0.501, 0.5859], ["Ga", 0.1656, 0.8362, 0.5942], ["Ga", 1.0, 0.9989, 0.592], ["Ga", 0.1648, 0.3283, 0.5914], ["Ga", 0.3318, 0.6606, 0.5911], ["Ga", 0.3288, 0.1652, 0.5965], ["Ga", 0.4962, 0.4955, 0.5922], ["Ga", 0.6686, 0.8365, 0.5956], ["Ga", 0.4857, 0.9828, 0.5975], ["Ga", 0.6668, 0.3403, 0.5935], ["Ga", 0.8337, 0.6695, 0.5904], ["Ga", 0.8257, 0.1602, 0.5872], ["N", 0.1675, 0.6686, 0.5799], ["N", 0.3322, 0.0002, 0.5808], ["N", 0.1656, 0.1639, 0.5792], ["N", 0.3284, 0.4959, 0.5774], ["N", 0.4997, 0.8284, 0.5799], ["N", 0.4961, 0.3291, 0.579], ["N", 0.6648, 0.6677, 0.5806], ["N", 0.8335, 0.9993, 0.5786], ["N", 0.6582, 0.1623, 0.5825], ["N", 0.8354, 0.5015, 0.5785], ["N", 0.9998, 0.8326, 0.5778], ["N", 0.9948, 0.3298, 0.5795], ["Ga", 0.1689, 0.6697, 0.5374], ["Ga", 0.3338, 0.0012, 0.5394], ["Ga", 0.1679, 0.1658, 0.5383], ["Ga", 0.3334, 0.4998, 0.5372], ["Ga", 0.501, 0.8338, 0.5387], ["Ga", 0.498, 0.332, 0.5384], ["Ga", 0.6654, 0.6672, 0.5386], ["Ga", 0.8334, 0.9979, 0.5373], ["Ga", 0.6628, 0.1655, 0.5388], ["Ga", 0.8317, 0.4999, 0.5368], ["Ga", 0.0009, 0.8337, 0.5375], ["Ga", 0.0007, 0.3323, 0.5366], ["N", 0.0, 0.5, 0.5247], ["N", 0.1667, 0.8333, 0.5247], ["N", 0.0, 0.0, 0.5247], ["N", 0.1667, 0.3333, 0.5247], ["N", 0.3333, 0.6667, 0.5247], ["N", 0.3333, 0.1667, 0.5247], ["N", 0.5, 0.5, 0.5247], ["N", 0.6667, 0.8333, 0.5247], ["N", 0.5, 0.0, 0.5247], ["N", 0.6667, 0.3333, 0.5247], ["N", 0.8333, 0.6667, 0.5247], ["N", 0.8333, 0.1667, 0.5247], ["Ga", 0.0, 0.5, 0.4833], ["Ga", 0.1667, 0.8333, 0.4833], ["Ga", 0.0, 0.0, 0.4833], ["Ga", 0.1667, 0.3333, 0.4833], ["Ga", 0.3333, 0.6667, 0.4833], ["Ga", 0.3333, 0.1667, 0.4833], ["Ga", 0.5, 0.5, 0.4833], ["Ga", 0.6667, 0.8333, 0.4833], ["Ga", 0.5, 0.0, 0.4833], ["Ga", 0.6667, 0.3333, 0.4833], ["Ga", 0.8333, 0.6667, 0.4833], ["Ga", 0.8333, 0.1667, 0.4833], ["N", 0.1667, 0.6667, 0.4697], ["N", 0.3333, 1.0, 0.4697], ["N", 0.1667, 0.1667, 0.4697], ["N", 0.3333, 0.5, 0.4697], ["N", 0.5, 0.8333, 0.4697], ["N", 0.5, 0.3333, 0.4697], ["N", 0.6667, 0.6667, 0.4697], ["N", 0.8333, 1.0, 0.4697], ["N", 0.6667, 0.1667, 0.4697], ["N", 0.8333, 0.5, 0.4697], ["N", 0.0, 0.8333, 0.4697], ["N", 1.0, 0.3333, 0.4697], ["Ga", 0.1667, 0.6667, 0.4284], ["Ga", 0.3333, 1.0, 0.4284], ["Ga", 0.1667, 0.1667, 0.4284], ["Ga", 0.3333, 0.5, 0.4284], ["Ga", 0.5, 0.8333, 0.4284], ["Ga", 0.5, 0.3333, 0.4284], ["Ga", 0.6667, 0.6667, 0.4284], ["Ga", 0.8333, 1.0, 0.4284], ["Ga", 0.6667, 0.1667, 0.4284], ["Ga", 0.8333, 0.5, 0.4284], ["Ga", 0.0, 0.8333, 0.4284], ["Ga", 1.0, 0.3333, 0.4284], ["N", 0.0, 0.5, 0.4149], ["N", 0.1667, 0.8333, 0.4149], ["N", 0.0, 0.0, 0.4149], ["N", 0.1667, 0.3333, 0.4149], ["N", 0.3333, 0.6667, 0.4149], ["N", 0.3333, 0.1667, 0.4149], ["N", 0.5, 0.5, 0.4149], ["N", 0.6667, 0.8333, 0.4149], ["N", 0.5, 0.0, 0.4149], ["N", 0.6667, 0.3333, 0.4149], ["N", 0.8333, 0.6667, 0.4149], ["N", 0.8333, 0.1667, 0.4149], ["Ga", 0.0, 0.5, 0.3735], ["Ga", 0.1667, 0.8333, 0.3735], ["Ga", 0.0, 0.0, 0.3735], ["Ga", 0.1667, 0.3333, 0.3735], ["Ga", 0.3333, 0.6667, 0.3735], ["Ga", 0.3333, 0.1667, 0.3735], ["Ga", 0.5, 0.5, 0.3735], ["Ga", 0.6667, 0.8333, 0.3735], ["Ga", 0.5, 0.0, 0.3735], ["Ga", 0.6667, 0.3333, 0.3735], ["Ga", 0.8333, 0.6667, 0.3735], ["Ga", 0.8333, 0.1667, 0.3735], ["N", 0.1667, 0.6667, 0.36], ["N", 0.3333, 1.0, 0.36], ["N", 0.1667, 0.1667, 0.36], ["N", 0.3333, 0.5, 0.36], ["N", 0.5, 0.8333, 0.36], ["N", 0.5, 0.3333, 0.36], ["N", 0.6667, 0.6667, 0.36], ["N", 0.8333, 1.0, 0.36], ["N", 0.6667, 0.1667, 0.36], ["N", 0.8333, 0.5, 0.36], ["N", 0.0, 0.8333, 0.36], ["N", 1.0, 0.3333, 0.36], ["H", 0.3333, 1.0, 0.3384], ["H", 0.1667, 0.1667, 0.3384], ["H", 0.3333, 0.5, 0.3384], ["H", 0.5, 0.8333, 0.3384], ["H", 0.6667, 0.6667, 0.3384], ["H", 0.6667, 0.1667, 0.3384], ["H", 0.8333, 0.5, 0.3384], ["H", 0.0, 0.8333, 0.3384], ["H", 1.0, 0.3333, 0.3384], ["Ga", 0.9915, 0.4911, 0.0011], ["Ga", 0.1555, 0.8276, 0.001], ["Ga", 0.995, 0.0007, 0.0005], ["Ga", 0.1685, 0.3373, 0.0018], ["Ga", 0.3379, 0.6645, 0.9977], ["Ga", 0.3274, 0.1644, 0.0014], ["Ga", 0.4952, 0.4968, 0.0079], ["Ga", 0.6809, 0.8352, 0.9989], ["Ga", 0.4968, 0.9988, 0.9968], ["Ga", 0.6674, 0.3375, 0.0005], ["Ga", 0.8271, 0.6748, 0.9955], ["Ga", 0.8385, 0.1863, 0.0016], ["N", 0.1664, 0.6619, 0.0116], ["N", 0.3294, 0.9947, 0.0123], ["N", 0.1639, 0.1676, 0.0153], ["N", 0.333, 0.502, 0.0155], ["N", 0.5065, 0.8351, 0.01], ["N", 0.5004, 0.3313, 0.0141], ["N", 0.6613, 0.6619, 0.0147], ["N", 0.8329, 0.0136, 0.0128], ["N", 0.6608, 0.1677, 0.012], ["N", 0.8311, 0.5053, 0.0127], ["N", 0.9934, 0.8334, 0.0143], ["N", 0.0061, 0.3379, 0.0166], ["Ga", 0.1669, 0.6657, 0.0542], ["Ga", 0.3328, 0.9988, 0.0543], ["Ga", 0.1658, 0.1665, 0.0554], ["Ga", 0.3316, 0.5003, 0.0564], ["Ga", 0.5012, 0.8336, 0.0533], ["Ga", 0.5003, 0.3317, 0.0561], ["Ga", 0.6685, 0.6678, 0.0557], ["Ga", 0.834, 0.0022, 0.0547], ["Ga", 0.6653, 0.1661, 0.0546], ["Ga", 0.8333, 0.5019, 0.0544], ["Ga", 0.9987, 0.8332, 0.0548], ["Ga", 0.001, 0.3338, 0.0565], ["N", 0.0, 0.5, 0.0684], ["N", 0.1667, 0.8333, 0.0684], ["N", 0.0, 0.0, 0.0684], ["N", 0.1667, 0.3333, 0.0684], ["N", 0.3333, 0.6667, 0.0684], ["N", 0.3333, 0.1667, 0.0684], ["N", 0.5, 0.5, 0.0684], ["N", 0.6667, 0.8333, 0.0684], ["N", 0.5, 0.0, 0.0684], ["N", 0.6667, 0.3333, 0.0684], ["N", 0.8333, 0.6667, 0.0684], ["N", 0.8333, 0.1667, 0.0684], ["Ga", 0.0, 0.5, 0.1098], ["Ga", 0.1667, 0.8333, 0.1098], ["Ga", 0.0, 0.0, 0.1098], ["Ga", 0.1667, 0.3333, 0.1098], ["Ga", 0.3333, 0.6667, 0.1098], ["Ga", 0.3333, 0.1667, 0.1098], ["Ga", 0.5, 0.5, 0.1098], ["Ga", 0.6667, 0.8333, 0.1098], ["Ga", 0.5, 0.0, 0.1098], ["Ga", 0.6667, 0.3333, 0.1098], ["Ga", 0.8333, 0.6667, 0.1098], ["Ga", 0.8333, 0.1667, 0.1098], ["N", 0.1667, 0.6667, 0.1233], ["N", 0.3333, 1.0, 0.1233], ["N", 0.1667, 0.1667, 0.1233], ["N", 0.3333, 0.5, 0.1233], ["N", 0.5, 0.8333, 0.1233], ["N", 0.5, 0.3333, 0.1233], ["N", 0.6667, 0.6667, 0.1233], ["N", 0.8333, 1.0, 0.1233], ["N", 0.6667, 0.1667, 0.1233], ["N", 0.8333, 0.5, 0.1233], ["N", 0.0, 0.8333, 0.1233], ["N", 1.0, 0.3333, 0.1233], ["Ga", 0.1667, 0.6667, 0.1647], ["Ga", 0.3333, 1.0, 0.1647], ["Ga", 0.1667, 0.1667, 0.1647], ["Ga", 0.3333, 0.5, 0.1647], ["Ga", 0.5, 0.8333, 0.1647], ["Ga", 0.5, 0.3333, 0.1647], ["Ga", 0.6667, 0.6667, 0.1647], ["Ga", 0.8333, 1.0, 0.1647], ["Ga", 0.6667, 0.1667, 0.1647], ["Ga", 0.8333, 0.5, 0.1647], ["Ga", 0.0, 0.8333, 0.1647], ["Ga", 1.0, 0.3333, 0.1647], ["N", 0.0, 0.5, 0.1782], ["N", 0.1667, 0.8333, 0.1782], ["N", 0.0, 0.0, 0.1782], ["N", 0.1667, 0.3333, 0.1782], ["N", 0.3333, 0.6667, 0.1782], ["N", 0.3333, 0.1667, 0.1782], ["N", 0.5, 0.5, 0.1782], ["N", 0.6667, 0.8333, 0.1782], ["N", 0.5, 0.0, 0.1782], ["N", 0.6667, 0.3333, 0.1782], ["N", 0.8333, 0.6667, 0.1782], ["N", 0.8333, 0.1667, 0.1782], ["Ga", 0.0, 0.5, 0.2196], ["Ga", 0.1667, 0.8333, 0.2196], ["Ga", 0.0, 0.0, 0.2196], ["Ga", 0.1667, 0.3333, 0.2196], ["Ga", 0.3333, 0.6667, 0.2196], ["Ga", 0.3333, 0.1667, 0.2196], ["Ga", 0.5, 0.5, 0.2196], ["Ga", 0.6667, 0.8333, 0.2196], ["Ga", 0.5, 0.0, 0.2196], ["Ga", 0.6667, 0.3333, 0.2196], ["Ga", 0.8333, 0.6667, 0.2196], ["Ga", 0.8333, 0.1667, 0.2196], ["N", 0.1667, 0.6667, 0.2331], ["N", 0.3333, 1.0, 0.2331], ["N", 0.1667, 0.1667, 0.2331], ["N", 0.3333, 0.5, 0.2331], ["N", 0.5, 0.8333, 0.2331], ["N", 0.5, 0.3333, 0.2331], ["N", 0.6667, 0.6667, 0.2331], ["N", 0.8333, 1.0, 0.2331], ["N", 0.6667, 0.1667, 0.2331], ["N", 0.8333, 0.5, 0.2331], ["N", 0.0, 0.8333, 0.2331], ["N", 1.0, 0.3333, 0.2331], ["H", 0.3333, 1.0, 0.2547], ["H", 0.1667, 0.1667, 0.2547], ["H", 0.3333, 0.5, 0.2547], ["H", 0.5, 0.8333, 0.2547], ["H", 0.6667, 0.6667, 0.2547], ["H", 0.6667, 0.1667, 0.2547], ["H", 0.8333, 0.5, 0.2547], ["H", 0.0, 0.8333, 0.2547], ["H", 1.0, 0.3333, 0.2547], ["N", 0.746, 0.4593, 0.72], ["N", 0.1592, 0.1923, 0.9157], ["In", 0.6346, 0.9779, 0.7194], ["Si", 0.3259, 0.2574, 0.8274], ["Si", 0.6411, 0.3675, 0.8], ["N", 0.0933, 0.5363, 0.9406], ["O", 0.9139, 0.5274, 0.6636], ["O", 0.0039, 0.0656, 0.7869], ["N", 0.3223, 0.2635, 0.8659], ["O", 0.2828, 0.7344, 0.6805], ["O", 0.7086, 0.5852, 0.6741], ["N", 0.7754, 0.9062, 0.6907], ["Si", 0.7105, 0.0106, 0.7796], ["O", 0.1851, 0.9835, 0.874], ["N", 0.5966, 0.9879, 0.6765], ["O", 0.3567, 0.0324, 0.677], ["N", 0.4063, 0.8792, 0.7319], ["O", 0.7326, 0.9031, 0.8639], ["O", 0.7677, 0.5234, 0.8038], ["O", 0.646, 0.3161, 0.7683], ["O", 0.3053, 0.5189, 0.8377], ["O", 0.0009, 0.9761, 0.6299], ["O", 0.819, 0.1551, 0.7635], ["O", 0.3058, 0.8233, 0.7893], ["O", 0.6864, 0.8967, 0.7558], ["Si", 0.3822, 0.7539, 0.6533], ["In", 0.1557, 0.0143, 0.7741], ["O", 0.6959, 0.5441, 0.9089], ["O", 0.6348, 0.2418, 0.8199], ["O", 0.1396, 0.6471, 0.7266], ["Si", 0.6403, 0.2376, 0.8554], ["O", 0.555, 0.5496, 0.8608], ["Si", 0.9533, 0.0927, 0.8167], ["N", 0.5423, 0.5575, 0.7149], ["O", 0.4902, 0.3525, 0.8133], ["O", 0.9804, 0.8345, 0.6768], ["O", 0.0106, 0.2112, 0.7188], ["O", 0.3564, 0.6287, 0.9604], ["Si", 0.955, 0.2619, 0.7461], ["O", 0.5028, 0.0234, 0.958], ["O", 0.3137, 0.4669, 0.6762], ["Si", 0.1158, 0.1428, 0.719], ["In", 0.2518, 0.5842, 0.875], ["N", 0.4648, 0.1035, 0.8629], ["Si", 0.2957, 0.3355, 0.8983], ["O", 0.4334, 0.3582, 0.9164], ["O", 0.504, 0.9455, 0.9028], ["O", 0.1241, 0.5233, 0.8032], ["Si", 0.8907, 0.8642, 0.7016], ["O", 0.5759, 0.1723, 0.6427], ["In", 0.7963, 0.7079, 0.7812], ["N", 0.7576, 0.1804, 0.86], ["O", 0.9308, 0.2343, 0.9283], ["Si", 0.9415, 0.2954, 0.8592], ["O", 0.993, 0.2073, 0.8787], ["Si", 0.7354, 0.4759, 0.935], ["N", 0.2514, 0.0781, 0.8199], ["Si", 0.1629, 0.4146, 0.8177], ["N", 0.3911, 0.1051, 0.9158], ["Si", 0.4407, 0.2462, 0.9377], ["N", 0.5795, 0.6156, 0.775], ["Si", 0.1774, 0.1984, 0.9516], ["N", 0.3246, 0.202, 0.9635], ["Si", 0.431, 0.9172, 0.8712], ["N", 0.421, 0.898, 0.6338], ["Si", 0.3056, 0.4667, 0.6419], ["O", 0.3646, 0.055, 0.7699], ["O", 0.8944, 0.9752, 0.9123], ["N", 0.0211, 0.4706, 0.866], ["O", 0.6019, 0.3394, 0.9516], ["O", 0.8252, 0.7013, 0.8671], ["In", 0.4214, 0.0177, 0.8166], ["O", 0.6392, 0.168, 0.7237], ["Si", 0.4855, 0.0251, 0.6603], ["Si", 0.6934, 0.0065, 0.8453], ["O", 0.73, 0.7507, 0.8206], ["O", 0.1995, 0.1603, 0.6889], ["O", 0.0105, 0.7895, 0.7761], ["Si", 0.0055, 0.8458, 0.6433], ["Si", 0.2357, 0.4984, 0.9422], ["O", 0.8017, 0.8177, 0.9726], ["Si", 0.698, 0.5695, 0.7085], ["O", 0.4845, 0.3021, 0.6785], ["O", 0.808, 0.5949, 0.9585], ["Si", 0.6644, 0.8867, 0.6649], ["N", 0.3547, 0.2032, 0.6352], ["Si", 0.9342, 0.3747, 0.9393], ["O", 0.5579, 0.0057, 0.7809], ["Si", 0.1191, 0.9597, 0.8418], ["Si", 0.3384, 0.1206, 0.8812], ["Si", 0.7911, 0.548, 0.6507], ["O", 0.8635, 0.6934, 0.6303], ["O", 0.1331, 0.8288, 0.6321], ["N", 0.5192, 0.9193, 0.8418], ["O", 0.0835, 0.3334, 0.7672], ["Si", 0.8141, 0.83, 0.8492], ["O", 0.3282, 0.4652, 0.7548], ["Si", 0.2976, 0.7334, 0.7152], ["In", 0.5123, 0.5793, 0.8189], ["N", 0.7739, 0.0253, 0.8132], ["In", 0.9561, 0.5443, 0.7066], ["O", 0.2954, 0.6143, 0.6315], ["O", 0.4515, 0.4956, 0.629], ["O", 0.0723, 0.7953, 0.834], ["In", 0.0405, 0.6718, 0.8716], ["N", 0.253, 0.329, 0.8044], ["O", 0.8238, 0.7205, 0.7212], ["O", 0.8739, 0.3389, 0.9722], ["Si", 0.1174, 0.7078, 0.938], ["O", 0.1628, 0.3425, 0.6297], ["N", 0.1753, 0.3461, 0.9621], ["Si", 0.4494, 0.5972, 0.6915], ["O", 0.0454, 0.0479, 0.9626], ["N", 0.5116, 0.722, 0.6663], ["N", 0.0127, 0.2662, 0.8283], ["In", 0.0972, 0.6867, 0.7982], ["Si", 0.3263, 0.1622, 0.6716], ["O", 0.0155, 0.7249, 0.9144], ["O", 0.8258, 0.4087, 0.9225], ["O", 0.8966, 0.3667, 0.7364], ["Si", 0.6815, 0.5417, 0.8745], ["Si", 0.4813, 0.5787, 0.7465], ["N", 0.2681, 0.7789, 0.871], ["O", 0.2805, 0.8187, 0.9331], ["Si", 0.7169, 0.3157, 0.7379], ["O", 0.684, 0.3964, 0.8657], ["N", 0.6698, 0.4244, 0.6291], ["N", 0.2194, 0.1926, 0.7476], ["Si", 0.4198, 0.9708, 0.9285], ["O", 0.709, 0.9063, 0.6314], ["O", 0.0775, 0.7753, 0.9649], ["Si", 0.2219, 0.3157, 0.7685], ["Si", 0.4026, 0.9337, 0.764], ["O", 0.0122, 0.9748, 0.7228], ["N", 0.2786, 0.4761, 0.9077], ["Si", 0.5298, 0.2936, 0.6458], ["In", 0.9286, 0.8454, 0.9375], ["O", 0.3889, 0.6467, 0.7194], ["Si", 0.9853, 0.1424, 0.9092], ["N", 0.973, 0.9735, 0.84]]}, "structure_after_r2scan": {"lattice_angstrom": [[9.567, 5.524, 0.0], [-9.567, 5.524, 0.0], [0.0, 0.0, 47.308]], "sites_fractional": [["Ga", 0.0022, 0.5016, 0.5871], ["Ga", 0.1675, 0.8374, 0.5944], ["Ga", 0.0013, 0.9991, 0.5925], ["Ga", 0.1663, 0.3293, 0.5922], ["Ga", 0.3334, 0.6619, 0.5918], ["Ga", 0.3306, 0.1666, 0.5968], ["Ga", 0.4977, 0.4966, 0.5928], ["Ga", 0.6696, 0.838, 0.5958], ["Ga", 0.4868, 0.984, 0.5978], ["Ga", 0.6681, 0.3413, 0.594], ["Ga", 0.835, 0.6704, 0.5909], ["Ga", 0.826, 0.1593, 0.5885], ["N", 0.1688, 0.6691, 0.58], ["N", 0.3334, 0.0013, 0.5807], ["N", 0.1665, 0.165, 0.5795], ["N", 0.3294, 0.4971, 0.5777], ["N", 0.5006, 0.8292, 0.5799], ["N", 0.4979, 0.3309, 0.5791], ["N", 0.6661, 0.6689, 0.5808], ["N", 0.8351, 0.9998, 0.5786], ["N", 0.6596, 0.1633, 0.5823], ["N", 0.8369, 0.5026, 0.5786], ["N", 0.001, 0.8331, 0.5779], ["N", 0.9953, 0.3298, 0.5798], ["Ga", 0.1689, 0.6696, 0.5379], ["Ga", 0.3339, 0.0014, 0.5396], ["Ga", 0.168, 0.166, 0.5387], ["Ga", 0.3335, 0.4999, 0.5376], ["Ga", 0.5009, 0.8336, 0.5389], ["Ga", 0.4981, 0.3322, 0.5387], ["Ga", 0.6656, 0.6673, 0.539], ["Ga", 0.8337, 0.9983, 0.5377], ["Ga", 0.6631, 0.1654, 0.5392], ["Ga", 0.8322, 0.5002, 0.5372], ["Ga", 0.0009, 0.8338, 0.5378], ["Ga", 0.0005, 0.3323, 0.5372], ["N", 0.0, 0.5, 0.5247], ["N", 0.1667, 0.8333, 0.5247], ["N", 0.0, 0.0, 0.5247], ["N", 0.1667, 0.3333, 0.5247], ["N", 0.3333, 0.6667, 0.5247], ["N", 0.3333, 0.1667, 0.5247], ["N", 0.5, 0.5, 0.5247], ["N", 0.6667, 0.8333, 0.5247], ["N", 0.5, 0.0, 0.5247], ["N", 0.6667, 0.3333, 0.5247], ["N", 0.8333, 0.6667, 0.5247], ["N", 0.8333, 0.1667, 0.5247], ["Ga", 0.0, 0.5, 0.4833], ["Ga", 0.1667, 0.8333, 0.4833], ["Ga", 0.0, 0.0, 0.4833], ["Ga", 0.1667, 0.3333, 0.4833], ["Ga", 0.3333, 0.6667, 0.4833], ["Ga", 0.3333, 0.1667, 0.4833], ["Ga", 0.5, 0.5, 0.4833], ["Ga", 0.6667, 0.8333, 0.4833], ["Ga", 0.5, 0.0, 0.4833], ["Ga", 0.6667, 0.3333, 0.4833], ["Ga", 0.8333, 0.6667, 0.4833], ["Ga", 0.8333, 0.1667, 0.4833], ["N", 0.1667, 0.6667, 0.4697], ["N", 0.3333, 1.0, 0.4697], ["N", 0.1667, 0.1667, 0.4697], ["N", 0.3333, 0.5, 0.4697], ["N", 0.5, 0.8333, 0.4697], ["N", 0.5, 0.3333, 0.4697], ["N", 0.6667, 0.6667, 0.4697], ["N", 0.8333, 1.0, 0.4697], ["N", 0.6667, 0.1667, 0.4697], ["N", 0.8333, 0.5, 0.4697], ["N", 0.0, 0.8333, 0.4697], ["N", 1.0, 0.3333, 0.4697], ["Ga", 0.1667, 0.6667, 0.4284], ["Ga", 0.3333, 1.0, 0.4284], ["Ga", 0.1667, 0.1667, 0.4284], ["Ga", 0.3333, 0.5, 0.4284], ["Ga", 0.5, 0.8333, 0.4284], ["Ga", 0.5, 0.3333, 0.4284], ["Ga", 0.6667, 0.6667, 0.4284], ["Ga", 0.8333, 1.0, 0.4284], ["Ga", 0.6667, 0.1667, 0.4284], ["Ga", 0.8333, 0.5, 0.4284], ["Ga", 0.0, 0.8333, 0.4284], ["Ga", 1.0, 0.3333, 0.4284], ["N", 0.0, 0.5, 0.4149], ["N", 0.1667, 0.8333, 0.4149], ["N", 0.0, 0.0, 0.4149], ["N", 0.1667, 0.3333, 0.4149], ["N", 0.3333, 0.6667, 0.4149], ["N", 0.3333, 0.1667, 0.4149], ["N", 0.5, 0.5, 0.4149], ["N", 0.6667, 0.8333, 0.4149], ["N", 0.5, 0.0, 0.4149], ["N", 0.6667, 0.3333, 0.4149], ["N", 0.8333, 0.6667, 0.4149], ["N", 0.8333, 0.1667, 0.4149], ["Ga", 0.0, 0.5, 0.3735], ["Ga", 0.1667, 0.8333, 0.3735], ["Ga", 0.0, 0.0, 0.3735], ["Ga", 0.1667, 0.3333, 0.3735], ["Ga", 0.3333, 0.6667, 0.3735], ["Ga", 0.3333, 0.1667, 0.3735], ["Ga", 0.5, 0.5, 0.3735], ["Ga", 0.6667, 0.8333, 0.3735], ["Ga", 0.5, 0.0, 0.3735], ["Ga", 0.6667, 0.3333, 0.3735], ["Ga", 0.8333, 0.6667, 0.3735], ["Ga", 0.8333, 0.1667, 0.3735], ["N", 0.1667, 0.6667, 0.36], ["N", 0.3333, 1.0, 0.36], ["N", 0.1667, 0.1667, 0.36], ["N", 0.3333, 0.5, 0.36], ["N", 0.5, 0.8333, 0.36], ["N", 0.5, 0.3333, 0.36], ["N", 0.6667, 0.6667, 0.36], ["N", 0.8333, 1.0, 0.36], ["N", 0.6667, 0.1667, 0.36], ["N", 0.8333, 0.5, 0.36], ["N", 0.0, 0.8333, 0.36], ["N", 1.0, 0.3333, 0.36], ["H", 0.3333, 1.0, 0.3384], ["H", 0.1667, 0.1667, 0.3384], ["H", 0.3333, 0.5, 0.3384], ["H", 0.5, 0.8333, 0.3384], ["H", 0.6667, 0.6667, 0.3384], ["H", 0.6667, 0.1667, 0.3384], ["H", 0.8333, 0.5, 0.3384], ["H", 0.0, 0.8333, 0.3384], ["H", 1.0, 0.3333, 0.3384], ["Ga", 0.9933, 0.4907, 0.0006], ["Ga", 0.157, 0.8275, 0.0006], ["Ga", 0.9982, 0.0017, 0.0003], ["Ga", 0.1704, 0.3374, 0.0018], ["Ga", 0.3398, 0.6648, 0.9977], ["Ga", 0.3302, 0.1649, 0.0013], ["Ga", 0.4968, 0.4974, 0.007], ["Ga", 0.6841, 0.8351, 0.9978], ["Ga", 0.499, 0.999, 0.9966], ["Ga", 0.6697, 0.3382, 0.999], ["Ga", 0.8291, 0.6746, 0.9953], ["Ga", 0.8402, 0.1869, 0.0009], ["N", 0.1679, 0.6621, 0.0116], ["N", 0.331, 0.9945, 0.0123], ["N", 0.167, 0.1683, 0.0154], ["N", 0.3351, 0.5027, 0.0157], ["N", 0.5089, 0.8355, 0.01], ["N", 0.5034, 0.3324, 0.0141], ["N", 0.6633, 0.6626, 0.0145], ["N", 0.8351, 0.0134, 0.0124], ["N", 0.6628, 0.1684, 0.012], ["N", 0.833, 0.5039, 0.0129], ["N", 0.9951, 0.8338, 0.0141], ["N", 0.0074, 0.3376, 0.0166], ["Ga", 0.1669, 0.6655, 0.0538], ["Ga", 0.3329, 0.9986, 0.0541], ["Ga", 0.1661, 0.1667, 0.0553], ["Ga", 0.3321, 0.5003, 0.0561], ["Ga", 0.5017, 0.8337, 0.053], ["Ga", 0.5009, 0.3321, 0.0556], ["Ga", 0.6684, 0.6676, 0.0553], ["Ga", 0.834, 0.0023, 0.0542], ["Ga", 0.6655, 0.1665, 0.0541], ["Ga", 0.8332, 0.5014, 0.0541], ["Ga", 0.9987, 0.833, 0.0545], ["Ga", 0.0011, 0.3338, 0.0563], ["N", 0.0, 0.5, 0.0684], ["N", 0.1667, 0.8333, 0.0684], ["N", 0.0, 0.0, 0.0684], ["N", 0.1667, 0.3333, 0.0684], ["N", 0.3333, 0.6667, 0.0684], ["N", 0.3333, 0.1667, 0.0684], ["N", 0.5, 0.5, 0.0684], ["N", 0.6667, 0.8333, 0.0684], ["N", 0.5, 0.0, 0.0684], ["N", 0.6667, 0.3333, 0.0684], ["N", 0.8333, 0.6667, 0.0684], ["N", 0.8333, 0.1667, 0.0684], ["Ga", 0.0, 0.5, 0.1098], ["Ga", 0.1667, 0.8333, 0.1098], ["Ga", 0.0, 0.0, 0.1098], ["Ga", 0.1667, 0.3333, 0.1098], ["Ga", 0.3333, 0.6667, 0.1098], ["Ga", 0.3333, 0.1667, 0.1098], ["Ga", 0.5, 0.5, 0.1098], ["Ga", 0.6667, 0.8333, 0.1098], ["Ga", 0.5, 0.0, 0.1098], ["Ga", 0.6667, 0.3333, 0.1098], ["Ga", 0.8333, 0.6667, 0.1098], ["Ga", 0.8333, 0.1667, 0.1098], ["N", 0.1667, 0.6667, 0.1233], ["N", 0.3333, 1.0, 0.1233], ["N", 0.1667, 0.1667, 0.1233], ["N", 0.3333, 0.5, 0.1233], ["N", 0.5, 0.8333, 0.1233], ["N", 0.5, 0.3333, 0.1233], ["N", 0.6667, 0.6667, 0.1233], ["N", 0.8333, 1.0, 0.1233], ["N", 0.6667, 0.1667, 0.1233], ["N", 0.8333, 0.5, 0.1233], ["N", 0.0, 0.8333, 0.1233], ["N", 1.0, 0.3333, 0.1233], ["Ga", 0.1667, 0.6667, 0.1647], ["Ga", 0.3333, 1.0, 0.1647], ["Ga", 0.1667, 0.1667, 0.1647], ["Ga", 0.3333, 0.5, 0.1647], ["Ga", 0.5, 0.8333, 0.1647], ["Ga", 0.5, 0.3333, 0.1647], ["Ga", 0.6667, 0.6667, 0.1647], ["Ga", 0.8333, 1.0, 0.1647], ["Ga", 0.6667, 0.1667, 0.1647], ["Ga", 0.8333, 0.5, 0.1647], ["Ga", 0.0, 0.8333, 0.1647], ["Ga", 1.0, 0.3333, 0.1647], ["N", 0.0, 0.5, 0.1782], ["N", 0.1667, 0.8333, 0.1782], ["N", 0.0, 0.0, 0.1782], ["N", 0.1667, 0.3333, 0.1782], ["N", 0.3333, 0.6667, 0.1782], ["N", 0.3333, 0.1667, 0.1782], ["N", 0.5, 0.5, 0.1782], ["N", 0.6667, 0.8333, 0.1782], ["N", 0.5, 0.0, 0.1782], ["N", 0.6667, 0.3333, 0.1782], ["N", 0.8333, 0.6667, 0.1782], ["N", 0.8333, 0.1667, 0.1782], ["Ga", 0.0, 0.5, 0.2196], ["Ga", 0.1667, 0.8333, 0.2196], ["Ga", 0.0, 0.0, 0.2196], ["Ga", 0.1667, 0.3333, 0.2196], ["Ga", 0.3333, 0.6667, 0.2196], ["Ga", 0.3333, 0.1667, 0.2196], ["Ga", 0.5, 0.5, 0.2196], ["Ga", 0.6667, 0.8333, 0.2196], ["Ga", 0.5, 0.0, 0.2196], ["Ga", 0.6667, 0.3333, 0.2196], ["Ga", 0.8333, 0.6667, 0.2196], ["Ga", 0.8333, 0.1667, 0.2196], ["N", 0.1667, 0.6667, 0.2331], ["N", 0.3333, 1.0, 0.2331], ["N", 0.1667, 0.1667, 0.2331], ["N", 0.3333, 0.5, 0.2331], ["N", 0.5, 0.8333, 0.2331], ["N", 0.5, 0.3333, 0.2331], ["N", 0.6667, 0.6667, 0.2331], ["N", 0.8333, 1.0, 0.2331], ["N", 0.6667, 0.1667, 0.2331], ["N", 0.8333, 0.5, 0.2331], ["N", 0.0, 0.8333, 0.2331], ["N", 1.0, 0.3333, 0.2331], ["H", 0.3333, 1.0, 0.2547], ["H", 0.1667, 0.1667, 0.2547], ["H", 0.3333, 0.5, 0.2547], ["H", 0.5, 0.8333, 0.2547], ["H", 0.6667, 0.6667, 0.2547], ["H", 0.6667, 0.1667, 0.2547], ["H", 0.8333, 0.5, 0.2547], ["H", 0.0, 0.8333, 0.2547], ["H", 1.0, 0.3333, 0.2547], ["N", 0.7539, 0.4663, 0.7202], ["N", 0.1639, 0.1924, 0.9158], ["In", 0.6405, 0.9855, 0.7198], ["Si", 0.3313, 0.2603, 0.8272], ["Si", 0.6473, 0.3706, 0.8002], ["N", 0.0973, 0.5367, 0.9415], ["O", 0.9186, 0.5287, 0.6632], ["O", 0.0093, 0.0682, 0.7868], ["N", 0.327, 0.2649, 0.8661], ["O", 0.2878, 0.7385, 0.6807], ["O", 0.7142, 0.5887, 0.6743], ["N", 0.7836, 0.9127, 0.6901], ["Si", 0.7151, 0.0119, 0.7795], ["O", 0.1893, 0.9847, 0.8738], ["N", 0.6014, 0.9926, 0.6766], ["O", 0.3628, 0.0376, 0.6771], ["N", 0.4131, 0.8875, 0.7314], ["O", 0.7368, 0.9038, 0.864], ["O", 0.7755, 0.5254, 0.8044], ["O", 0.652, 0.3206, 0.7684], ["O", 0.309, 0.52, 0.838], ["O", 0.0031, 0.9769, 0.6302], ["O", 0.8241, 0.1557, 0.7629], ["O", 0.3129, 0.8256, 0.7889], ["O", 0.6885, 0.8975, 0.7554], ["Si", 0.388, 0.7593, 0.6538], ["In", 0.1619, 0.0195, 0.7742], ["O", 0.7017, 0.5454, 0.9093], ["O", 0.6392, 0.2437, 0.8201], ["O", 0.1457, 0.6541, 0.727], ["Si", 0.6451, 0.238, 0.8555], ["O", 0.56, 0.5509, 0.8614], ["Si", 0.9577, 0.0936, 0.8167], ["N", 0.5478, 0.5627, 0.7151], ["O", 0.4966, 0.3553, 0.8136], ["O", 0.9873, 0.8366, 0.6772], ["O", 0.0176, 0.2172, 0.7186], ["O", 0.361, 0.6275, 0.9609], ["Si", 0.9604, 0.2656, 0.7461], ["O", 0.5067, 0.0244, 0.9582], ["O", 0.3173, 0.4733, 0.6767], ["Si", 0.1216, 0.148, 0.7191], ["In", 0.254, 0.5827, 0.8751], ["N", 0.47, 0.104, 0.8631], ["Si", 0.3012, 0.3362, 0.8984], ["O", 0.4381, 0.3579, 0.9168], ["O", 0.5089, 0.9453, 0.9029], ["O", 0.1285, 0.5267, 0.8039], ["Si", 0.8971, 0.8694, 0.7016], ["O", 0.5797, 0.1768, 0.6425], ["In", 0.801, 0.7091, 0.7818], ["N", 0.7619, 0.1807, 0.86], ["O", 0.9366, 0.2344, 0.9287], ["Si", 0.9457, 0.2963, 0.859], ["O", 0.9973, 0.2076, 0.8786], ["Si", 0.7392, 0.4741, 0.935], ["N", 0.2573, 0.0812, 0.8199], ["Si", 0.1673, 0.4167, 0.8176], ["N", 0.3937, 0.1032, 0.9159], ["Si", 0.4442, 0.2443, 0.9375], ["N", 0.5847, 0.6158, 0.7755], ["Si", 0.1818, 0.199, 0.9515], ["N", 0.3296, 0.2039, 0.9637], ["Si", 0.4348, 0.916, 0.8713], ["N", 0.4239, 0.9016, 0.6339], ["Si", 0.3087, 0.4713, 0.6426], ["O", 0.3696, 0.0589, 0.7701], ["O", 0.8973, 0.9768, 0.9129], ["N", 0.0242, 0.4701, 0.8674], ["O", 0.6058, 0.3365, 0.9518], ["O", 0.8313, 0.7022, 0.8673], ["In", 0.4283, 0.0213, 0.8165], ["O", 0.6463, 0.1751, 0.7234], ["Si", 0.4911, 0.0297, 0.6604], ["Si", 0.697, 0.0063, 0.8453], ["O", 0.7332, 0.7489, 0.8212], ["O", 0.2033, 0.1634, 0.6887], ["O", 0.0154, 0.7937, 0.7758], ["Si", 0.0088, 0.8472, 0.6437], ["Si", 0.2406, 0.4987, 0.9422], ["O", 0.8018, 0.8135, 0.9716], ["Si", 0.7042, 0.5753, 0.7087], ["O", 0.4877, 0.3071, 0.6784], ["O", 0.8102, 0.5871, 0.9595], ["Si", 0.6701, 0.8926, 0.6649], ["N", 0.3574, 0.2059, 0.6353], ["Si", 0.9388, 0.3745, 0.9391], ["O", 0.5638, 0.0104, 0.7808], ["Si", 0.1242, 0.9615, 0.8415], ["Si", 0.3431, 0.1209, 0.8809], ["Si", 0.795, 0.5498, 0.651], ["O", 0.8675, 0.6957, 0.6305], ["O", 0.1364, 0.8313, 0.6321], ["N", 0.5225, 0.9191, 0.8418], ["O", 0.0876, 0.336, 0.7675], ["Si", 0.8186, 0.831, 0.8492], ["O", 0.3315, 0.4728, 0.7546], ["Si", 0.304, 0.7396, 0.7156], ["In", 0.5154, 0.5801, 0.8192], ["N", 0.778, 0.0258, 0.813], ["In", 0.9627, 0.548, 0.7067], ["O", 0.3, 0.6189, 0.6319], ["O", 0.4533, 0.4981, 0.6293], ["O", 0.0812, 0.7983, 0.8336], ["In", 0.0452, 0.6734, 0.8708], ["N", 0.2613, 0.3348, 0.8041], ["O", 0.8284, 0.7268, 0.7211], ["O", 0.8758, 0.3363, 0.972], ["Si", 0.122, 0.7089, 0.9379], ["O", 0.1658, 0.3474, 0.6302], ["N", 0.1799, 0.3466, 0.9624], ["Si", 0.4552, 0.6035, 0.6919], ["O", 0.0509, 0.0479, 0.9629], ["N", 0.5174, 0.7269, 0.6662], ["N", 0.0181, 0.2675, 0.8283], ["In", 0.1038, 0.6905, 0.797], ["Si", 0.3305, 0.1659, 0.6718], ["O", 0.02, 0.7257, 0.9144], ["O", 0.8299, 0.4077, 0.9225], ["O", 0.9029, 0.3717, 0.7366], ["Si", 0.6871, 0.5429, 0.8747], ["Si", 0.4873, 0.5827, 0.747], ["N", 0.2716, 0.7783, 0.8723], ["O", 0.2861, 0.8182, 0.9342], ["Si", 0.7235, 0.3218, 0.738], ["O", 0.6887, 0.3968, 0.8662], ["N", 0.6719, 0.4286, 0.6291], ["N", 0.2261, 0.1988, 0.7474], ["Si", 0.4243, 0.9707, 0.9283], ["O", 0.7108, 0.9131, 0.6309], ["O", 0.0806, 0.7776, 0.9647], ["Si", 0.2286, 0.3221, 0.7683], ["Si", 0.4084, 0.9385, 0.7637], ["O", 0.0178, 0.9803, 0.7227], ["N", 0.2837, 0.4764, 0.9082], ["Si", 0.5326, 0.2971, 0.6458], ["In", 0.9358, 0.8475, 0.9368], ["O", 0.3954, 0.6541, 0.7194], ["Si", 0.9903, 0.1433, 0.9089], ["N", 0.9772, 0.9738, 0.8399]]}, "definitions": "The barrier for holes is the channel's valence edge less the insulator's, and that for electrons is the insulator's conduction edge less the channel's. By our own rule, the glass's valence edge passes over one filled level for every 20 anions, which in oxides usually puts it 0.2 to 0.7 eV under the highest, and with nitrogen can put it further. Its conduction edge passes over up to as many empty levels that are spread over fewer than ten atoms.", "run_times": ["r²SCAN and HSE06 on the channel's crystal (4 atoms): 11 s on 16 vCPUs (Intel Xeon).", "melt, quench and vibrations of the glass with PET-MAD, 6 runs (122 atoms): 2,942 to 3,242 s each on 4 vCPUs (AMD EPYC).", "r²SCAN relaxation of the glass in the DFT code, 5 runs (122 atoms): 268 to 362 s each on 16 vCPUs (Intel Xeon).", "levels of the glass in the DFT code, once with HSE06 and twice with dielectric-dependent PBE0, 5 runs (122 atoms): 294 to 440 s each on 16 vCPUs (Intel Xeon).", "r²SCAN relaxation of the glass in the DFT code, with no result: 646 s on 16 vCPUs (Intel Xeon).", "melt and quench of the insulator on the channel with PET-MAD, 10 runs (308 atoms): 714 to 1,751 s each on 16 vCPUs (AMD EPYC, Intel Xeon).", "r²SCAN relaxation of the stack in the DFT code, 10 runs (398 atoms): 426 to 1,520 s each on 16 vCPUs (Intel Xeon)."]}